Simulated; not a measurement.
{"formula": "SrAu2Al2", "space_group": "P4/nmm", "property": "surface energy and work function", "of": {"face": "(0 0 1)", "terminations": ["Al, with 2 Au at 1.32 Å beneath it as cut", "Sr, with Au at 1.28 Å beneath it as cut"]}, "method": {"name": "r²SCAN on a slab", "program": "dft", "known_error": "In our r²SCAN tests, work functions were 0.2 eV too low on average and up to 0.7 (37 faces of 16 crystals), and five elements' mean surface energies within 21% of measurement; compounds' are untested."}, "notes": ["The surface stress is rough: in our test on one face of a metal, it went from 0.8 to 1.9 N/m with the mesh and the thickness.", "The cut breaks 19.9 Sr–Al (3.43 Å), 19.9 Sr–Au (3.46 Å) and 5.0 Au–Al (2.59 Å) bonds per nm², for the two new faces together.", "The slab's two sides differ, so its energy and stress are their means, and any pair of numbers is in the order of the terminations.", "The slab is bare and stoichiometric. A learned potential (PET-OMat) chose its cut and starting positions, from which r²SCAN relaxed it, with its middle held. A reconstruction may have been missed, and no other thickness was tried.", "The values leave out spin–orbit coupling.", "The remaining notes are on the crystal's structure and ground state.", "A real form can lie above another if it is made at high pressure or temperature. DFT can also misrank two forms, as r²SCAN puts rutile above anatase, and hcp Co above bcc."], "caution": "The crystal's structure or ground state is in some doubt; see the notes after the results.", "structure": {"origin_choice": 2, "cell": {"a": 4.486, "c": 10.556}, "sites": [["Sr", "2c", 0.25, 0.25, 0.2491], ["Au", "2a", 0.75, 0.25, 0], ["Au", "2c", 0.25, 0.25, 0.6295], ["Al", "2b", 0.75, 0.25, 0.5], ["Al", "2c", 0.25, 0.25, 0.8753]], "relaxed_in": "r²SCAN", "starting_structure": "a calculated one from the Materials Project", "slab": {"atoms": 10, "thickness_A": 10.6, "surface_cell": {"a": 4.49, "b": 4.49, "gamma": 90.0}}}, "values": {"mean_surface_energy_J_per_m2": 1.04, "work_function_eV": [4.25, 2.14], "mean_tensile_surface_stress_averaged_over_directions_N_per_m": 0.3, "outer_atoms_move_out_from_slab_middle_A": [{"Al": -0.17}, {"Sr": -0.14}]}, "ground_state": {"method": "r²SCAN", "program": "dft", "energy_above_hull_meV_per_atom": 8, "magnetic_order": "none"}, "notes_on_the_results": {"notes": ["Another cut of this face gives 1.1 J/m², as the mean of its two sides.", "The remaining notes are on the crystal's structure and ground state.", "The crystal lies 8 meV per atom above another structure of this formula, one from OQMD in space group I4/mmm."]}, "run_times": {"this_property": ["The learned potential PET-OMat, first guess at the structure, which DFT may not use (10 atoms): 9 s on 4 vCPUs (AMD EPYC).", "The learned potential PET-OMat, screening and relaxations of candidate slabs, 3 runs (at most 112 atoms): from 29 s (1 face) to 4.3 min (13 faces) on 16 vCPUs, summing to 5.3 min.", "r²SCAN relaxation in a fixed cell, 4 runs (cell with vacuum): from 14 s (10 atoms, 81 k-points, 4 steps) to 58 s (40 atoms, 18 k-points, 6 steps) on 16 vCPUs (AMD EPYC), summing to 2.4 min.", "r²SCAN single point, 7 runs: from 11 s (10 atoms, 1,183 k-points) to 55 s (40 atoms, 45 k-points, cell with vacuum) on 16 vCPUs (AMD EPYC), summing to 3.9 min.", "r²SCAN single point (10 atoms, 169 k-points, cell with vacuum): 26 s on 4 vCPUs (AMD EPYC).", "Together these used 3.1 vCPU-hours.", "These runs were for 4 cuts of its faces together."]}}